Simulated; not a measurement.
{"formula": "La2ZnPdO6", "space_group": "P2_1/c", "property": "relaxed structure and formation energy", "method": {"name": "r²SCAN", "program": "dft", "known_error": "On oxides and halides in our tests, it missed measured formation enthalpies by 0.07 eV per atom and volumes by 1% on average. Its competing phases and elements may have used any of our builds. Put on one zero, their energies agreed within 0.13 meV per atom in nine of ten, but about one magnetic run in fifty ended in another state."}, "notes": ["A learned potential took the relaxation's first steps, and DFT finished it. No distortion of lower symmetry was looked for, except any that an order of spins or orbitals brings, so the crystal may be unstable against one.", "The hull is built from a list of measured and predicted phases of these elements, in the same method. Most of those were relaxed by a learned potential and then loosely by DFT, which in a few left the potential's cell as it was.", "In our tests the cohesive energies of 22 transition metals missed by 0.4 eV per atom on average, and a compound carries its elements' errors in proportion.", "A label such as O1 counts that element's sites, in the structure's order.", "Our list of phases has no other structure of this formula, so none was compared.", "The gap of an oxide of Zn, Cd, In or tetravalent Sn in r²SCAN is often half the real one."], "structure": {"cell": {"a": 5.583, "b": 5.652, "c": 9.673, "beta": 125.22}, "sites": [["La", "4e", 0.2594, 0.0451, 0.7496], ["Zn", "2a", 0, 0, 0], ["Pd", "2d", 0.5, 0, 0.5], ["O", "4e", 0.169, 0.0186, 0.253], ["O", "4e", 0.2573, 0.7064, 0.0448], ["O", "4e", 0.3409, 0.213, 0.0456]], "relaxed_in": "r²SCAN", "before_relaxation": {"source": "a calculated one from the Alexandria database", "space_group": "P2_1/c", "cell": {"a": 5.61, "b": 5.787, "c": 9.732, "beta": 125.1}, "sites": [["La", "4e", 0.2628, 0.0559, 0.7494], ["Zn", "2a", 0, 0, 0], ["Pd", "2d", 0.5, 0, 0.5], ["O", "4e", 0.1586, 0.0276, 0.2525], ["O", "4e", 0.2548, 0.7009, 0.0489], ["O", "4e", 0.3531, 0.2087, 0.051]]}}, "values": {"formation_energy_eV_per_atom": -2.423, "energy_above_hull_meV_per_atom": 0, "cohesive_energy_eV_per_atom": 5.47, "band_gap_eV": 1.69, "gap_is_direct": false, "least_direct_gap_eV": 1.72, "density_g_per_cm3": 7.27, "volume_Å3_per_atom": 12.47, "magnetic_order": "none", "dimensions_of_bonding": 3, "is_polar": false, "nearest_neighbours_Å": {"Pd–O": 2.01, "Zn–O": 2.06, "La–O": 2.4}, "neighbours": {"La": "8 O at 2.40 to 2.79 Å [2 more O at 3.23 Å]", "Zn": "6 O (2 at 2.06 and 4 at 2.07 Å) [ZnO₆ octahedron]", "Pd": "6 O (2 at 2.01 and 4 at 2.02 Å) [PdO₆ octahedron]", "O1": "1 Pd at 2.01 Å, 1 Zn at 2.06 Å (Pd–O–Zn 153°) and 2 La at 2.40 and 2.52 Å", "O2": "1 Pd at 2.02 Å, 1 Zn at 2.07 Å (Pd–O–Zn 153°) and 3 La (1 at 2.43, 1 at 2.65 and 1 at 2.79 Å)", "O3": "1 Pd at 2.02 Å, 1 Zn at 2.07 Å (Pd–O–Zn 152°) and 3 La (1 at 2.44, 1 at 2.65 and 1 at 2.79 Å)"}, "shortest_distances_of_other_pairs_Å": {"La–Zn": 3.24, "La–Pd": 3.24, "La–La": 3.9, "Zn–Pd": 3.95}, "lowest_mixture_of_other_formulas": [{"formula": "La2O2(O2)", "space_group": "C2/m", "share_of_atoms": 0.3, "formation_energy_eV_per_atom": -3.141, "structure_is_by_analogy": true}, {"formula": "La2Pd2O7", "space_group": "Fd-3m", "share_of_atoms": 0.275, "formation_energy_eV_per_atom": -2.019, "structure_is_from": "Alexandria"}, {"formula": "La2Pd2O5", "space_group": "P4_2/m", "share_of_atoms": 0.225, "formation_energy_eV_per_atom": -2.401, "structure_is_from": "the Materials Project"}, {"formula": "ZnO", "space_group": "P6_3mc", "share_of_atoms": 0.2, "formation_energy_eV_per_atom": -1.636, "structure_is_from": "the Materials Project"}], "energy_above_that_mixture_meV_per_atom": -58}, "notes_on_the_results": {"notes": ["Through its 8 O, La shares faces with 1 Zn and 1 Pd, edges with 4 La, 2 Zn and 2 Pd, and corners with 6 La, 1 Zn and 1 Pd. Through its 6 O, Zn shares faces with 2 La, edges with 4 La, and corners with 2 La and 6 Pd. Through its 6 O, Pd shares faces with 2 La, edges with 4 La, and corners with 2 La and 6 Zn.", "The formation energy is relative to double hcp La, hcp Zn, fcc Pd (ferromagnetic in r²SCAN, unlike the real metal; the moments lower that metal by about 10 meV per Pd atom) and O₂ molecules.", "The relaxed crystal is itself among the listed phases, one from Alexandria.", "No moments survive from a start with parallel spins.", "The band gap is indirect, from the zone-boundary point k = (0.5, 0.5, −0.5) to Γ. The least direct gap lies at the zone-boundary point k = (0.5, 0.5, −0.5). Here k is in the reciprocal axes of the conventional cell."]}, "run_times": {"relaxation_and_ground_state": ["The learned potential PET-MAD, first guess at the structure, which DFT may not use (20 atoms): 8 s on 4 vCPUs (AMD EPYC).", "r²SCAN single point (20 atoms, 36 k-points, spin-polarised): 20 s on 4 vCPUs (AMD EPYC).", "r²SCAN single point (20 atoms, 150 k-points): 12 s on 16 vCPUs (AMD EPYC).", "r²SCAN relaxation (20 atoms, 36 k-points, 5 steps): 10 s on 16 vCPUs (AMD EPYC).", "r²SCAN single point with band energies (20 atoms, 36 k-points, bands at 92 k-points): 10 s on 16 vCPUs (AMD EPYC).", "r²SCAN single point with band energies (20 atoms, 36 k-points, bands at 10 k-points): 14 s on 4 vCPUs (AMD EPYC).", "Together these used 11 vCPU-minutes."]}}